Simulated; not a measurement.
{"formula": "SnNb2O6", "space_group": "C2/c", "property": "point defect", "of": {"defect": "interstitial Nb"}, "method": {"name": "DD-RSH-CAM supercell at one k-point, with the atoms held where r²SCAN left them after a search in PBEsol, and corrected for its size", "program": "VASP 6.6.1, with our DFT code for the band gap and the permittivities, and pydefect 0.10.1 for the correction", "known_error": "This sort of defect wasn't checked systematically, but donors' levels deeper than 0.1 eV were 0.4 eV from measured ones on average, and anion vacancies' 0.2 eV."}, "notes": ["Charges from +5 to −1 were calculated, in a supercell of 72 atoms whose images lie 10.4 Å apart. There, at one mean-value k-point, away from Γ, VASP relaxed 15 defect structures with PBEsol, and then, with r²SCAN, the best at each charge that the defect held. A relaxation stops, often at its first step in the second functional, once it is predicted to gain under 4 meV more in the first or 8 meV in the second, and that gain is counted. One that runs out of steps may have up to 50 meV left. The size correction (after Kumagai and Oba) uses a static permittivity of 20 to over 200 by axis.", "Each charge's spin was chosen in PBEsol, at a k-point that splits degenerate levels, so a higher one may be the true one. Only its likeliest places were calculated, so a lower one may have been missed. Only the nearest neighbours are listed, so longer bonds may be left out.", "The remaining notes are on the crystal's structure and ground state.", "The gap in r²SCAN is typically 20 to 30% too narrow, by our tests."], "caution": "Some of these results are doubtful; see the notes after them.", "values": {"host_band_gap_eV": 2.83, "stable_charges": null, "transition_levels": [{"charges": "+5/+3", "above_valence_band_eV": 1.59, "below_conduction_band_eV": 1.24}, {"charges": "+3/+2", "above_valence_band_eV": 2.06, "below_conduction_band_eV": 0.77}, {"charges": "+2/+1", "above_valence_band_eV": 2.11, "below_conduction_band_eV": 0.71}]}, "structure": {"cell": {"a": 17.168, "b": 4.892, "c": 5.586, "beta": 91.4}, "sites": [["Sn", "4e", 0, 0.2273, 0.25], ["Nb", "8f", 0.1699, 0.2407, 0.6749], ["O", "8f", 0.0729, 0.0804, 0.5931], ["O", "8f", 0.1435, 0.4605, 0.9267], ["O", "8f", 0.2192, 0.0607, 0.3508]], "relaxed_in": "r²SCAN", "starting_structure": "a measured one from the Crystallography Open Database"}, "ground_state": {"method": "r²SCAN", "program": "our DFT code", "energy_above_hull_meV_per_atom": 0, "magnetic_order": "none"}, "notes_on_the_results": {"notes": ["VASP then ran DD-RSH-CAM on seven of the defect's structures and on the perfect cell, with the atoms held. Those are the states that were stable in r²SCAN or might become so, and the hybrid hasn't tested any other charge. The valence-band top is the perfect cell's highest level, moved by r²SCAN's step from its k-point to the true top, and the gap of 2.8 eV is DD-RSH-CAM's by our DFT code. These values leave out spin–orbit coupling, which hardly changes the ground state's gap. DD-RSH-CAM's share of exact exchange falls from 100% at short range to 16% at long range, which is the inverse of the crystal's electronic permittivity, and is half way between at 0.4 Å. Where a band edge is made of d levels whose shell isn't full, DD-RSH-CAM's gap can be far too wide: by 1 to 3 eV in the monoxides from MnO to NiO (Liu et al., 2020, J. Phys.: Condens. Matter 32, 015502). In our tests it is 0.7 eV too wide in TiO₂, whose shell is empty, and in LiCoO₂, whose cobalt has no moment, it is 6.5 eV where HSE06 gives 4.2.", "A charge of −1 isn't counted, since its last carriers may belong to the host, and stay near the defect only in so small a cell. But it may be a real state of the defect.", "As the Fermi level rises through the gap, the defect's charge seems to go from +5 to +3, then +2, then +1, then −1. (+5/+3) lies 1.59 eV above the valence-band top and 1.24 eV below the conduction-band bottom. It takes more than one electron at once, but there the charge +4 lies 0.05 eV higher, so near that a negative U isn't shown. (+3/+2) lies 2.06 eV above the valence-band top and 0.77 eV below the conduction-band bottom. (+2/+1) lies 2.11 eV above the valence-band top and 0.71 eV below the conduction-band bottom. (+1/−1) isn't settled, and came out 2.58 eV above the valence-band top and 0.25 eV below the conduction-band bottom. It takes more than one electron at once, but there the charge 0 lies 0.02 eV higher, so near that a negative U isn't shown.", "Counting from the valence-band top, the study from r²SCAN's energies, in HSE06's gap of 2.5 eV, has (+5/+3) at 1.48 eV; (+3/+2) at 1.82 eV; (+2/+1) at 2.02 eV; (+1/0) at 2.33 eV. That puts (+5/+3) 1.03 eV, (+3/+2) 0.68 eV, (+2/+1) 0.48 eV and (+1/0) 0.17 eV below HSE06's conduction-band bottom.", "At a charge of +3, it has 4 O at 1.86 to 2.11 Å, and one Sn atom has moved 1.0 Å away from it. At a charge of +2, with one unpaired electron and 65% of the atoms' spin on two Nb, it has 4 O at 1.88 to 2.11 Å, and one Sn atom has moved 1.0 Å away from it. At a charge of +1, it has 5 O at 2.04 to 2.19 Å, and one Sn atom has moved 0.9 Å away from it. At a charge of +5, it has 4 O at 1.86 to 2.03 Å, and 2 Sn atoms have moved 0.9 to 1.0 Å away from it. At a charge of −1, it has 6 O at 2.12 to 2.20 Å.", "At a charge of +5, DD-RSH-CAM leaves a force of 0.9 eV/Å, net of any in the perfect cell, on an atom, so that state might gain up to some tenths of an eV by relaxing.", "Where Nb has a partly filled d or f shell, its levels are less sure, since its structures and spins are r²SCAN's, and a hybrid too can misplace such a shell. At a charge of +5 the correction for the cell's size is 1.0 eV. It takes the charge as a point, and hasn't been tested here at so high a charge, so what rests on that state is less sure than usual.", "The charge +2 is stable by only 0.02 eV, which is within this method's error, so it may not be stable at all."]}, "run_times": {"this_property": ["Our DFT code, r²SCAN DFPT permittivity and Born charges with their ground state (18 atoms, 72 k-points, 72-point k-mesh for the density and further k-points of its own for the field's response): 16 s on 16 vCPUs (AMD EPYC).", "Our DFT code, RPA@r²SCAN dielectric matrix at one q-point with its ground state (18 atoms, 6 k-points, 978 empty bands, 150 eV screening cutoff): 25 s on 16 vCPUs (AMD EPYC).", "Our DFT code, DD-RSH-CAM single point (18 atoms, 36 k-points): 41 s on 16 vCPUs (AMD EPYC).", "Our DFT code, DD-RSH-CAM's screened stand-in single point with band energies (18 atoms, 36 k-points, bands at 3 k-points): 88 s on 16 vCPUs (AMD EPYC).", "Our DFT code, r²SCAN single point (18 atoms, 36 k-points): 10 s on 4 vCPUs (Intel Xeon Platinum 8488C).", "Our DFT code, HSE06 single point with band energies (18 atoms, 36 k-points, bands at 3 k-points): 58 s on 16 vCPUs (AMD EPYC).", "Our DFT code, r²SCAN single point with band energies (18 atoms, 100 k-points, bands at 4 k-points): 18 s on 4 vCPUs (AMD EPYC 9R45).", "Our DFT code, r²SCAN DFPT Γ-point phonons, permittivity and Born charges with their ground state (18 atoms, 72 k-points, 72-point k-mesh for the density and further k-points of its own for the field's response): 53 s on 16 vCPUs (Intel Xeon).", "Our DFT code, r²SCAN DFPT Γ-point phonons with their ground state (18 atoms, 270 k-points): 3.0 min on 16 vCPUs (Intel Xeon).", "pydefect, finite-size charge corrections, 25 runs: 2 to 4 s each on 4 vCPUs, summing to 59 s.", "Its runs, timed or not, include those on the perfect crystal, and the semilocal search for the defect's structures."]}}